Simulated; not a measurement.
{"formula": "LaAgOTe", "space_group": "P4/nmm", "property": "point defect", "of": {"defect": "La vacancy"}, "method": {"name": "HSE06 supercell at one k-point, with the atoms held where r²SCAN left them after a search in PBEsol, and corrected for its size", "program": "VASP 6.6.1, with our DFT code for the band gap and the permittivities, and pydefect 0.10.1 for the correction"}, "notes": ["Charges from +1 to −3 were calculated, in a supercell of 48 atoms whose images lie 9.5 Å apart. There, at one mean-value k-point, away from Γ, VASP relaxed 20 defect structures with PBEsol, and then, with r²SCAN, the best at each charge that the defect held. A relaxation stops, often at its first step in the second functional, once it is predicted to gain under 4 meV more in the first or 8 meV in the second, and that gain is counted. One that runs out of steps may have up to 50 meV left. The size correction (after Kumagai and Oba) uses a static permittivity of 17 to 21 by axis.", "At a charge of −1 or above, the vacancy's holes can bond the anions around it in many ways. So further starting structures brought those anions together, or moved one towards the empty site. The most promising new structures, if any, were also relaxed in r²SCAN, and count where it finds them clearly lower. A still lower one isn't ruled out. Much of the conduction-band bottom lies on La, whose 4f levels r²SCAN misplaces, so the defect's levels are less sure than usual.", "A shallow level's depth isn't the hybrid's own, since the model takes its mass and permittivity from the study in r²SCAN.", "The remaining notes are on the crystal's structure and ground state.", "r²SCAN puts Cu's and Ag's filled d levels too high, so such a compound's gap is typically 0.6 to 1.1 eV too narrow, and can close.", "With spin–orbit coupling a gap in r²SCAN is usually too narrow, so it needn't be nearer the real one than the gap without."], "caution": "Some of these results are doubtful; see the notes after them.", "structure": {"origin_choice": 2, "cell": {"a": 4.236, "c": 9.983}, "sites": [["Ag", "2a", 0.75, 0.25, 0], ["La", "2c", 0.25, 0.25, 0.3838], ["O", "2b", 0.75, 0.25, 0.5], ["Te", "2c", 0.25, 0.25, 0.802]], "relaxed_in": "r²SCAN", "starting_structure": "a calculated one, made by putting other elements into a structure from the Materials Project or the Crystallography Open Database and relaxing it with the learned potential PET-OMat"}, "values": {"host_band_gap_eV": 2.4, "stable_charges": [0, -1, -2, -3], "transition_levels": [{"charges": "0/-1", "above_valence_band_eV": 0.03, "below_conduction_band_eV": 2.37, "kind": "shallow acceptor"}, {"charges": "-1/-2", "above_valence_band_eV": 0.1, "below_conduction_band_eV": 2.3, "kind": "shallow acceptor"}, {"charges": "-2/-3", "above_valence_band_eV": 0.23, "below_conduction_band_eV": 2.17, "kind": "shallow acceptor"}]}, "ground_state": {"method": "r²SCAN", "program": "our DFT code", "energy_above_hull_meV_per_atom": 0, "magnetic_order": "none"}, "notes_on_the_results": {"notes": ["VASP then ran HSE06 on two of the defect's structures and on the perfect cell, with the atoms held. Those are the states that were stable in r²SCAN or might become so, and the hybrid hasn't tested any other charge. The valence-band top is the perfect cell's highest level, moved by r²SCAN's step from its k-point to the true top, and the gap of 2.4 eV is HSE06's by our DFT code. These values leave out spin–orbit coupling, which narrows the ground state's gap by 0.23 eV.", "As the Fermi level rises through the gap, the defect's charge goes from 0 to −1, then −2, then −3. (0/−1) is shallow: no deeper state of its hole was found, and a hydrogen-like model with a calculated band mass of 0.71 free-electron masses binds it by roughly 0.025 eV. (−1/−2) is shallow: no deeper state of its hole was found, and a hydrogen-like model with a calculated band mass of 0.71 free-electron masses binds it by roughly 0.1 eV. (−2/−3) is shallow: no deeper state of its hole was found, and a hydrogen-like model with a calculated band mass of 0.71 free-electron masses binds it by roughly 0.23 eV. No positive state was found to be stable in the gap.", "Counting from the valence-band top, the study from r²SCAN's energies, in the same gap, has (0/−1) shallow, about 0.025 eV from the valence-band top by a hydrogen-like model; (−1/−2) shallow, about 0.1 eV from the valence-band top by a hydrogen-like model; (−2/−3) shallow, about 0.23 eV from the valence-band top by a hydrogen-like model.", "At a charge of −3, its 4 nearest O (at first 2.41 Å away) move about 0.3 Å outwards.", "In HSE06 some of the charge is in a band at a charge of −2, so that state is left out.", "These further numbers aren't settled. A state at a charge of −2 isn't counted, since some of the charge is in a band. If it is counted, then by HSE06's own states, at −2 and −3, (−2/−3) lies 0.41 eV above the valence-band top. The energy of so spread a hole depends on the cell. At its one k-point, the perfect crystal's highest filled level lies 0.13 eV below the valence-band top, and the hole gains up to 0.12 eV by exchange with itself."], "on_the_method": {"known_error": "This sort of defect wasn't checked systematically, but donors' levels deeper than 0.1 eV were 0.3 eV from measured ones on average, and anion vacancies' 0.5 eV."}}, "run_times": {"this_property": ["Our DFT code, r²SCAN single point (8 atoms, 64 k-points): 4 s on 4 vCPUs (AMD EPYC).", "Our DFT code, HSE06 single point with band energies (8 atoms, 64 k-points, bands at 2 k-points): 66 s on 16 vCPUs (Intel Xeon).", "Our DFT code, r²SCAN single point with band energies (8 atoms, 147 k-points, bands at 4 k-points): 6 s on 4 vCPUs (AMD EPYC).", "Our DFT code, r²SCAN DFPT Γ-point phonons, permittivity and Born charges with their ground state (8 atoms, 100 k-points, further k-points of its own for the field's response): 32 s on 16 vCPUs (AMD EPYC).", "pydefect, finite-size charge corrections, 24 runs: 2 to 4 s each on 4 vCPUs, summing to 66 s.", "Its runs, timed or not, include those on the perfect crystal, and the semilocal search for the defect's structures."]}}